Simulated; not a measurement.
{"material": "amorphous SiO₂/largely crystalline HfO₂ with an oxide layer of Ba, at 10.9×10¹⁴ cations/cm²", "family": "thinner and thicker dipole layers between amorphous silica and largely crystalline hafnia", "design": {"dopant": "Ba", "codopant": null, "share": 50, "cations": 12}, "added_cations_1e14_per_cm2": {"Ba": 10.88}, "method": "Learned potentials made this structure. NEP89 quenched the two films, and PET-MAD relaxed them, and then, with every mass set to 25 u, melted the middle of the stack at 5000 K, held it at 3200 K for 4.5 ps, cooled it to 1400 K in 9 ps and then to 100 K, and relaxed it. r²SCAN at 500 eV (PAW, Γ point, dipole correction) then relaxed it for up to 12 steps, towards 0.12 eV/Å. Atoms tagged 0 stayed where the potentials put them, and those tagged 2 moved as one body. The undoped stacks' and crystalline oxides' values were calculated beforehand in the DFT code, with the same PAW files. A threshold shift is the vacuum step of a blank, which is the same stack with a layer of HfO₂, less this stack's. The blank's layer has as many cations as this one. What HSE06 adds to the blank is taken from a blank with eight. No cell was tested for whether bonds still join the silica to the hafnia.", "check_against_measurements": "At this dose the method failed its check. With La, Al and Y, mean shifts from the blank were 0.37 V off, where predicting no shift gives 0.29, though the three came out in the measured order. From the stack with no layer, which wasn't the check's zero, they were 0.20 V off. The measured values were interpolated or scaled from other doses, and the other elements and quantities are unchecked at this one. No measured shift was compared for Ba.", "limits": "There is no silicon channel, gate metal or fixed charge, and the layer was put at the interface by hand. The potentials have no explicit long-range electrostatics. PET-MAD's energies favour large dipoles more than r²SCAN's do, so it probably exaggerates differences between layers. The slab's free faces can set its gap. The melt's height is fixed by an assumed volume for each oxide, which the added thickness mostly repeats.", "note": "This is one small glass. Its step scatters from glass to glass by 0.6 to 1.2 V, depending on the layer, so only the mean of many is a prediction. A state's shares are as the DFT code divides it among the atoms, and another division would give other shares.", "zero_of_the_shifts": "The blank only adds HfO₂ to HfO₂, which should shift nothing, yet its vacuum step lies 0.41 ± 0.05 V from that of the stack with no layer, for an unknown cause. So the zero of these shifts is unsure by about that much, and those from the blank were mostly more negative than the measured ones.", "threshold_shift_of_all_cells_V": {"mean": -1.905, "standard_error": 0.092, "cells": 128, "mean_from_the_stack_with_no_layer": -1.495}, "r2SCAN": {"vacuum_step_hafnia_less_silica_eV": -0.128, "slab_gap_eV": 3.635, "highest_filled_state_shares": {"O": 0.89, "Si": 0.0, "Hf": 0.01, "Ba": 0.1}, "lowest_empty_state_shares": {"O": 0.68, "Si": 0.19, "Hf": 0.0, "Ba": 0.12}, "threshold_shift_V": -1.586, "largest_force_left_eV_per_angstrom": 0.667, "dopants": {"Ba": {"effective_coordination_number": 5.83, "oxygen_bond_angstrom": 2.722, "share_of_its_oxygens_on_Si": 0.62, "share_of_its_oxygens_on_Hf": 0.4}}, "Si_O_Si_bridges": 40, "oxygens_on_one_Si": 16, "O_O_bonds": 0}, "structure_from_the_learned_potentials": {"cell_angstrom": [10.5, 10.5, 31.0], "elements": "O Si Si O O Si Si O O Si O O O O O O Si Si O O O O O Si O O O O O Si O O Si Si Si O O O O O Si O Si O O Si O Si O O O O O O Si Si Si O Si O Si O O O O O Si Si Si O O O O O O O Hf O O Hf Hf O Hf O Hf O O Hf O O O Hf O O Hf O Hf O O Hf O O O O Hf O O O Hf Hf O O O Hf O Hf O Hf O O O Hf O Hf O Hf O O O Hf O O Hf O O Hf O Hf O O O Hf O O Ba Ba Ba O Ba Ba Ba O Ba O O Ba Ba O O O Ba O Ba O O Ba O O", "tags": "011101101001001000001100111100000101100011010011010001100011010011011000122121121211212112122221111211222212211222212111211221121211122122112122111111111111111111111111", "positions_angstrom": [[3.617, 1.126, 7.448], [0.212, 0.644, 11.884], [7.052, 2.278, 11.119], [7.853, 1.137, 10.208], [2.63, 7.328, 5.622], [7.081, 5.288, 11.365], [2.869, 1.924, 11.734], [6.095, 4.151, 5.859], [6.777, 5.373, 12.944], [1.507, 3.139, 6.244], [9.418, 0.23, 6.076], [2.085, 8.236, 10.106], [2.141, 4.634, 6.005], [0.182, 6.115, 6.068], [5.788, 2.701, 10.186], [10.441, 2.784, 5.912], [6.279, 2.517, 6.049], [1.749, 6.162, 6.398], [7.219, 9.412, 6.927], [8.988, 1.961, 7.998], [5.789, 6.083, 15.233], [9.417, 0.654, 12.868], [2.459, 2.173, 5.348], [8.832, 9.543, 7.028], [7.749, 3.798, 11.154], [5.269, 8.207, 11.351], [10.216, 7.738, 10.82], [1.771, 7.098, 12.487], [9.32, 8.074, 6.632], [2.61, 7.685, 8.717], [4.846, 8.746, 6.388], [6.202, 2.205, 7.648], [6.778, 5.261, 6.849], [7.126, 6.317, 14.34], [9.443, 6.507, 7.004], [10.347, 0.927, 10.312], [6.613, 1.723, 12.506], [1.699, 2.822, 7.839], [9.465, 6.393, 8.635], [7.808, 2.2, 5.597], [1.184, 8.159, 11.485], [5.762, 5.8, 10.512], [3.26, 8.761, 6.165], [0.098, 5.08, 10.763], [5.09, 1.649, 5.332], [9.194, 1.832, 6.374], [3.614, 0.842, 12.608], [9.064, 0.865, 14.602], [9.324, 9.931, 8.527], [8.215, 6.349, 10.918], [3.969, 6.852, 9.031], [2.619, 8.9, 7.643], [6.53, 4.688, 8.349], [0.904, 9.678, 12.019], [2.672, 3.695, 16.739], [3.077, 2.262, 8.475], [6.088, 8.315, 7.295], [6.265, 6.781, 6.804], [9.72, 6.268, 10.24], [1.245, 1.835, 12.252], [3.602, 1.123, 5.818], [2.818, 1.827, 10.04], [8.343, 5.433, 6.504], [1.749, 6.509, 8.005], [10.141, 10.391, 15.358], [7.415, 7.835, 13.857], [5.746, 3.326, 8.726], [9.146, 0.915, 9.238], [5.26, 7.344, 10.043], [5.972, 8.356, 8.927], [3.092, 10.142, 5.315], [4.138, 3.494, 8.576], [6.538, 9.732, 22.048], [0.156, 7.906, 23.662], [0.205, 9.657, 25.616], [9.483, 9.388, 21.288], [1.571, 9.656, 24.142], [0.67, 6.659, 17.404], [4.099, 2.992, 16.291], [6.82, 2.649, 24.16], [0.414, 7.936, 21.57], [5.408, 0.904, 23.672], [7.591, 2.664, 20.134], [3.478, 7.817, 18.416], [9.412, 4.4, 25.252], [4.145, 9.395, 21.035], [8.264, 9.653, 25.682], [0.225, 4.626, 21.443], [3.96, 3.99, 19.684], [7.931, 4.399, 23.873], [6.461, 2.608, 21.938], [6.82, 6.15, 24.16], [3.006, 9.654, 25.676], [8.266, 6.153, 25.682], [1.571, 2.655, 24.139], [7.697, 2.732, 18.165], [5.313, 7.804, 21.575], [3.86, 2.476, 21.692], [8.974, 4.085, 20.616], [6.823, 9.651, 24.155], [1.277, 0.712, 19.909], [3.816, 0.943, 19.533], [5.45, 2.649, 25.632], [5.404, 4.398, 23.674], [1.57, 6.156, 24.141], [2.686, 7.906, 23.858], [1.377, 8.08, 19.845], [7.934, 7.901, 23.868], [9.41, 7.902, 25.252], [4.971, 4.331, 21.453], [9.589, 6.482, 21.092], [5.406, 7.895, 23.673], [8.264, 2.649, 25.685], [9.412, 0.902, 25.251], [5.45, 6.147, 25.632], [2.694, 9.602, 19.221], [0.154, 4.404, 23.66], [5.03, 0.776, 21.425], [6.434, 0.828, 19.95], [1.407, 9.686, 22.098], [0.207, 2.655, 25.617], [2.625, 2.563, 19.931], [1.923, 9.995, 17.501], [4.153, 4.403, 25.254], [5.449, 9.651, 25.623], [2.009, 6.363, 18.728], [1.398, 6.182, 22.093], [2.688, 0.903, 23.856], [8.226, 9.744, 18.346], [4.153, 7.902, 25.254], [4.199, 6.207, 21.292], [6.462, 4.471, 20.073], [0.156, 0.719, 21.528], [2.684, 4.408, 23.858], [0.206, 6.153, 25.618], [7.786, 9.766, 20.259], [0.159, 0.909, 23.66], [4.154, 0.902, 25.252], [1.256, 4.702, 19.76], [1.06, 2.685, 21.748], [7.937, 0.902, 23.865], [7.828, 6.021, 20.28], [3.007, 2.654, 25.668], [3.007, 6.156, 25.673], [3.315, 7.703, 15.845], [5.502, 9.905, 13.495], [10.185, 0.923, 17.831], [9.001, 1.222, 20.49], [5.634, 4.931, 17.68], [9.602, 4.435, 17.159], [5.985, 0.707, 17.218], [6.674, 6.139, 22.081], [10.451, 4.256, 13.56], [3.022, 5.213, 17.292], [6.828, 7.902, 20.164], [2.224, 0.838, 15.255], [9.047, 8.081, 16.509], [4.321, 9.94, 15.589], [7.558, 0.409, 14.962], [1.634, 3.752, 15.493], [7.996, 8.958, 11.634], [9.414, 2.412, 14.934], [2.617, 5.151, 10.678], [1.972, 2.757, 17.917], [8.484, 5.686, 15.008], [5.163, 3.396, 13.95], [8.04, 6.081, 18.336], [3.297, 3.412, 12.185]]}, "structure_after_r2SCAN": {"cell_angstrom": [10.5, 10.5, 31.0], "elements": "O Si Si O O Si Si O O Si O O O O O O Si Si O O O O O Si O O O O O Si O O Si Si Si O O O O O Si O Si O O Si O Si O O O O O O Si Si Si O Si O Si O O O O O Si Si Si O O O O O O O Hf O O Hf Hf O Hf O Hf O O Hf O O O Hf O O Hf O Hf O O Hf O O O O Hf O O O Hf Hf O O O Hf O Hf O Hf O O O Hf O Hf O Hf O O O Hf O O Hf O O Hf O Hf O O O Hf O O Ba Ba Ba O Ba Ba Ba O Ba O O Ba Ba O O O Ba O Ba O O Ba O O", "tags": "011101101001001000001100111100000101100011010011010001100011010011011000122121121211212112122221111211222212211222212111211221121211122122112122111111111111111111111111", "positions_angstrom": [[3.617, 1.126, 7.448], [0.307, 0.897, 11.678], [7.211, 2.36, 10.999], [7.873, 1.081, 10.169], [2.63, 7.328, 5.622], [7.248, 5.268, 11.149], [2.94, 2.082, 11.643], [6.095, 4.151, 5.859], [6.921, 5.069, 12.709], [1.507, 3.139, 6.244], [9.418, 0.23, 6.076], [2.095, 8.157, 10.149], [2.141, 4.634, 6.005], [0.182, 6.115, 6.068], [5.854, 2.724, 10.196], [10.441, 2.784, 5.912], [6.279, 2.517, 6.049], [1.749, 6.162, 6.398], [7.219, 9.412, 6.927], [8.988, 1.961, 7.998], [5.398, 5.616, 14.679], [9.5, 0.816, 12.633], [2.459, 2.173, 5.348], [8.832, 9.543, 7.028], [7.973, 3.833, 10.77], [4.901, 8.066, 11.328], [10.165, 8.038, 10.795], [1.615, 7.662, 12.762], [9.32, 8.074, 6.632], [2.61, 7.685, 8.717], [4.846, 8.746, 6.388], [6.202, 2.205, 7.648], [6.778, 5.261, 6.849], [6.842, 6.02, 14.106], [9.443, 6.507, 7.004], [10.412, 1.178, 10.139], [6.967, 2.003, 12.482], [1.699, 2.822, 7.839], [9.465, 6.393, 8.635], [7.808, 2.2, 5.597], [1.126, 8.431, 11.463], [5.936, 5.892, 10.412], [3.26, 8.761, 6.165], [0.427, 5.479, 10.836], [5.09, 1.649, 5.332], [9.194, 1.832, 6.374], [3.676, 1.02, 12.56], [8.882, 0.526, 14.247], [9.324, 9.931, 8.527], [8.381, 6.389, 10.968], [3.969, 6.852, 9.031], [2.619, 8.9, 7.643], [6.53, 4.688, 8.349], [1.112, 10.019, 11.771], [2.002, 3.988, 16.348], [3.077, 2.262, 8.475], [6.088, 8.315, 7.295], [6.265, 6.781, 6.804], [9.865, 6.477, 10.238], [1.301, 2.082, 12.136], [3.602, 1.123, 5.818], [2.86, 1.775, 10.011], [8.343, 5.433, 6.504], [1.749, 6.509, 8.005], [9.883, 9.89, 14.879], [7.046, 7.584, 13.791], [5.746, 3.326, 8.726], [9.157, 0.915, 9.195], [5.238, 7.34, 9.986], [5.972, 8.356, 8.927], [3.092, 10.142, 5.315], [4.138, 3.494, 8.576], [5.551, 9.972, 21.653], [-0.921, 8.158, 23.267], [-0.872, 9.91, 25.222], [8.536, 9.623, 20.762], [0.494, 9.908, 23.747], [0.135, 6.722, 17.377], [3.391, 3.152, 15.998], [5.742, 2.901, 23.766], [-0.583, 8.159, 21.175], [4.331, 1.156, 23.277], [6.591, 2.905, 19.727], [2.713, 8.104, 18.216], [8.334, 4.652, 24.858], [3.145, 9.719, 20.759], [7.186, 9.906, 25.288], [-0.815, 4.84, 21.119], [2.838, 4.515, 19.319], [6.854, 4.651, 23.479], [5.459, 2.857, 21.546], [5.742, 6.402, 23.765], [1.929, 9.906, 25.282], [7.188, 6.405, 25.287], [0.493, 2.907, 23.745], [6.598, 2.935, 17.767], [4.306, 8.116, 21.17], [2.882, 2.851, 21.238], [8.001, 4.338, 20.095], [5.746, 9.903, 23.761], [0.317, 1.099, 19.551], [2.879, 1.23, 19.197], [4.372, 2.901, 25.238], [4.327, 4.651, 23.279], [0.492, 6.408, 23.747], [1.608, 8.158, 23.463], [0.599, 8.221, 19.615], [6.857, 8.153, 23.474], [8.332, 8.154, 24.857], [3.969, 4.702, 21.052], [8.539, 6.697, 20.842], [4.328, 8.147, 23.279], [7.187, 2.901, 25.291], [8.334, 1.155, 24.856], [4.373, 6.4, 25.238], [1.798, 9.772, 18.99], [-0.923, 4.657, 23.266], [4.046, 1.119, 21.064], [5.469, 1.068, 19.611], [0.367, 9.945, 21.701], [-0.87, 2.907, 25.223], [1.61, 2.874, 19.567], [1.055, 10.2, 17.26], [3.076, 4.655, 24.86], [4.372, 9.904, 25.228], [1.596, 6.415, 18.718], [0.386, 6.39, 21.694], [1.611, 1.156, 23.461], [7.194, 9.968, 17.947], [3.076, 8.154, 24.86], [3.094, 6.587, 20.744], [5.454, 4.723, 19.674], [-0.843, 0.991, 21.143], [1.607, 4.66, 23.464], [-0.872, 6.405, 25.224], [6.824, 10.007, 19.873], [-0.918, 1.161, 23.266], [3.077, 1.154, 24.858], [0.284, 4.739, 19.49], [0.033, 2.914, 21.48], [6.859, 1.154, 23.471], [6.841, 6.266, 19.912], [1.93, 2.907, 25.274], [1.93, 6.408, 25.279], [1.63, 8.034, 15.677], [4.887, 9.443, 13.528], [9.275, 0.998, 17.428], [8.011, 1.471, 20.08], [4.971, 5.105, 17.156], [9.158, 4.637, 17.24], [4.771, 0.864, 17.162], [5.524, 6.353, 21.663], [9.699, 3.956, 13.351], [2.394, 5.483, 16.942], [5.851, 8.144, 19.799], [1.647, 1.127, 14.983], [8.235, 8.091, 16.312], [3.486, 9.971, 15.402], [7.397, -0.059, 14.181], [1.018, 4.082, 15.075], [7.854, 9.039, 11.901], [9.169, 1.922, 15.018], [2.926, 5.745, 11.578], [1.193, 3.083, 17.498], [8.103, 5.491, 14.99], [5.18, 3.042, 13.877], [7.209, 6.345, 18.015], [3.483, 3.524, 12.033]]}, "run_times": ["melt and quench of 2 cells with the learned potential PET-MAD, 64 runs (168 atoms): 2,013 to 5,289 s each on 4 vCPUs (AMD EPYC, Intel Xeon).", "r²SCAN relaxation, 127 runs (168 atoms): 137 to 1,746 s each on 16 vCPUs (AMD EPYC, Intel Xeon).", "HSE06 single point, 4 runs (168 atoms): 495 to 1,125 s each on 16 vCPUs (AMD EPYC, Intel Xeon).", "r²SCAN relaxation (168 atoms): 643 s on 16 vCPUs (AMD EPYC)."]}